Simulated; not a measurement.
{"formula": "ZrAl3", "space_group": "I4/mmm", "property": "Bader charges", "method": {"name": "r²SCAN, with Bader's analysis of the density", "program": "our DFT code", "known_error": "In our tests on over 100 crystals, our DFT code's and VASP's mean charges of an element differed by 0.01 e in the median, and by about 0.3 e at most, in perchlorates, where our DFT code's match a calculation with all the electrons."}, "notes": ["Sites are numbered by element in the order of the structure's list, and are given only where an element's atoms differ by 0.05 e or more.", "A Bader charge is not an oxidation state: in a salt it's usually smaller, and in an alloy it also counts how the atoms share the space.", "Our own script averages the atoms' charges, and gives any maximum of the density on a bond between two like atoms of a non-metal or metalloid to those atoms.", "Electrons between the atoms, as in an electride, count as an atom's unless the density has a maximum there."], "caution": "The crystal's structure or ground state is in some doubt; see the notes after the results.", "structure": {"cell": {"a": 4, "c": 17.229}, "sites": [["Zr", "4e", 0, 0, 0.1189], ["Al", "4c", 0, 0.5, 0], ["Al", "4d", 0, 0.5, 0.25], ["Al", "4e", 0, 0, 0.3745]], "relaxed_in": "r²SCAN", "starting_structure": "a measured one from the Crystallography Open Database"}, "values": {"mean_charges_e": {"Zr": 0.83, "Al": -0.28}, "charges_of_unlike_sites_e": {"Al1": -0.34, "Al2": -0.23, "Al3": -0.26}, "mean_basin_volumes_Å3": {"Zr": 16.5, "Al": 17.5}}, "ground_state": {"method": "r²SCAN", "program": "our DFT code", "energy_above_hull_meV_per_atom": 0, "magnetic_order": "none"}, "notes_on_the_results": {"notes": ["The remaining notes are on the crystal's structure and ground state.", "Only estimates put some other structures of this formula higher, so one may still be lower. They rest on stored DFT results in our DFT code's r²SCAN."]}, "run_times": {"this_property": ["Our DFT code, r²SCAN single point with Bader charges (8 atoms, 576 k-points): 14 s on 4 vCPUs (Intel Xeon)."]}}